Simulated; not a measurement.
{"formula": "Zr4NbNi5Sn5", "space_group": "R3m", "property": "relaxed structure and formation energy", "method": {"name": "r²SCAN", "program": "dft", "known_error": "On alloys and other crystals with few anions or none in our tests, it missed measured formation enthalpies by 0.05 eV per atom and volumes by 1.5% on average. Its competing phases and elements may have used any of our builds. Put on one zero, their energies agreed within 0.13 meV per atom in nine of ten, but about one magnetic run in fifty ended in another state."}, "notes": ["A learned potential took the relaxation's first steps, and DFT finished it. No distortion of lower symmetry was looked for, except any that an order of spins or orbitals brings, so the crystal may be unstable against one.", "The values with spin–orbit coupling rest on a further run, with no atom moved. All the others leave it out.", "The hull is built from a list of measured and predicted phases of these elements, in the same method. Most of those were relaxed by a learned potential and then loosely by DFT, which in a few left the potential's cell as it was.", "In our tests the cohesive energies of 22 transition metals missed by 0.4 eV per atom on average, and a compound carries its elements' errors in proportion.", "The states at the Fermi level are averaged over about 0.1 eV.", "A label such as Zr1 counts that element's sites, in the structure's order.", "Our list of phases has no other structure of this formula, so none was compared.", "r²SCAN puts grey tin, the reference for Sn, about 0.1 eV per atom too far below white tin, the metal (against the real difference in Mehl et al., arXiv:2010.07168). So a metal's formation energy can be about 0.1 eV too high for each Sn atom, as our fit to measured intermetallics also finds, with a wide scatter. That changes its energy above the hull only where elemental Sn is a competing phase."], "structure": {"cell": {"a": 4.3, "c": 52.716}, "sites": [["Zr", "3a", 0, 0, 0], ["Zr", "3a", 0, 0, 0.1993], ["Zr", "3a", 0, 0, 0.4002], ["Zr", "3a", 0, 0, 0.5995], ["Nb", "3a", 0, 0, 0.7993], ["Ni", "3a", 0, 0, 0.1485], ["Ni", "3a", 0, 0, 0.3503], ["Ni", "3a", 0, 0, 0.5489], ["Ni", "3a", 0, 0, 0.7512], ["Ni", "3a", 0, 0, 0.9497], ["Sn", "3a", 0, 0, 0.1003], ["Sn", "3a", 0, 0, 0.2999], ["Sn", "3a", 0, 0, 0.4985], ["Sn", "3a", 0, 0, 0.7004], ["Sn", "3a", 0, 0, 0.8994]], "relaxed_in": "r²SCAN", "before_relaxation": {"source": "a guess, made by putting other elements into another crystal's structure, and relaxing or resizing it with learned potentials", "space_group": "R3m", "cell": {"a": 4.302, "c": 52.705}, "sites": [["Zr", "3a", 0, 0, 0], ["Zr", "3a", 0, 0, 0.1999], ["Zr", "3a", 0, 0, 0.3999], ["Zr", "3a", 0, 0, 0.5997], ["Nb", "3a", 0, 0, 0.7994], ["Ni", "3a", 0, 0, 0.1486], ["Ni", "3a", 0, 0, 0.3505], ["Ni", "3a", 0, 0, 0.5487], ["Ni", "3a", 0, 0, 0.7516], ["Ni", "3a", 0, 0, 0.9497], ["Sn", "3a", 0, 0, 0.1003], ["Sn", "3a", 0, 0, 0.3], ["Sn", "3a", 0, 0, 0.4987], ["Sn", "3a", 0, 0, 0.7004], ["Sn", "3a", 0, 0, 0.8996]]}}, "values": {"formation_energy_eV_per_atom": -0.647, "energy_above_hull_meV_per_atom": 13, "cohesive_energy_eV_per_atom": 5.23, "band_gap_eV": 0.0, "states_at_fermi_level_per_eV_per_atom": 0.28, "unenhanced_sommerfeld_coefficient_mJ_per_K2_per_mol_of_atoms": 0.66, "density_g_per_cm3": 7.94, "volume_Å3_per_atom": 18.76, "magnetic_order": "none", "formation_energy_with_spin_orbit_eV_per_atom": -0.647, "band_gap_with_spin_orbit_eV": 0.0, "states_at_fermi_level_with_spin_orbit_per_eV_per_atom": 0.28, "dimensions_of_bonding": 3, "is_polar": true, "nearest_neighbours_Å": {"Nb–Ni": 2.54, "Ni–Sn": 2.54, "Zr–Ni": 2.63}, "neighbours": {"Zr1, Zr2, Zr3 and Zr4": "4 Ni at 2.63 to 2.67 Å and 6 Sn at 3.04 to 3.07 Å", "Nb": "4 Ni (1 at 2.54 and 3 at 2.62 Å) and 6 Sn (3 at 3.01 and 3 at 3.02 Å)", "Ni1": "4 Sn (1 at 2.54 and 3 at 2.63 Å), 3 Nb at 2.62 Å and 1 Zr at 2.67 Å", "Ni2, Ni3 and Ni5": "4 Zr at 2.63 to 2.67 Å and 4 Sn at 2.63 to 2.66 Å", "Ni4": "1 Nb at 2.54 Å, 4 Sn (3 at 2.62 and 1 at 2.68 Å) and 3 Zr at 2.65 Å", "Sn1": "4 Ni (1 at 2.54 and 3 at 2.62 Å), 3 Nb at 3.01 Å and 3 Zr at 3.04 Å", "Sn2, Sn4 and Sn5": "4 Ni at 2.63 to 2.68 Å and 6 Zr at 3.04 to 3.05 Å", "Sn3": "4 Ni (3 at 2.63 and 1 at 2.66 Å), 3 Nb at 3.02 Å and 3 Zr at 3.07 Å"}, "lowest_mixture_of_other_formulas": [{"formula": "ZrNiSn", "space_group": "F-43m", "share_of_atoms": 0.8, "formation_energy_eV_per_atom": -0.754, "structure_is_from": "the Materials Project"}, {"formula": "Nb4Ni5Sn5", "space_group": "I-4", "share_of_atoms": 0.172, "formation_energy_eV_per_atom": -0.295, "structure_is_from": "OQMD"}, {"formula": "Nb3Sn", "space_group": "Pm-3n", "share_of_atoms": 0.021, "formation_energy_eV_per_atom": -0.226, "structure_is_from": "the Materials Project"}, {"formula": "NbNi3", "space_group": "Pmmn", "share_of_atoms": 0.007, "formation_energy_eV_per_atom": -0.281, "structure_is_from": "the Materials Project"}], "energy_above_that_mixture_meV_per_atom": 13}, "notes_on_the_results": {"notes": ["The formation energy is relative to ω-Zr (lower in r²SCAN than its usual form), bcc Nb, ferromagnetic fcc Ni and grey Sn.", "The relaxed crystal is itself among the listed phases, one built by analogy with a form of ScZr₄Ni₅Sn₅.", "No lower state came from starting with parallel or opposed spins.", "Its Fermi level lies about 0.4 eV above a gap of about 0.5 eV, with 1 electron between them for every 15 atoms."]}, "run_times": {"relaxation_and_ground_state": ["The learned potential PET-OMat, first guess at the structure, which DFT may not use (15 atoms): 8 s on 4 vCPUs (Intel Xeon).", "r²SCAN single point, 5 runs (15 atoms): from 18 s (128 k-points, light settings) to 35 s (128 k-points, spin-polarised, light settings) on 4 vCPUs (AMD EPYC), summing to 2.4 min.", "r²SCAN single point, 4 runs: from 12 s (15 atoms, 361 k-points) to 45 s (30 atoms, 64 k-points, spin-polarised, light settings) on 16 vCPUs (AMD EPYC), summing to 2.0 min.", "r²SCAN relaxation (15 atoms, 169 k-points, 4 steps): 15 s on 16 vCPUs (AMD EPYC).", "r²SCAN single point with band energies (15 atoms, 196 k-points, bands at 88 k-points): 17 s on 16 vCPUs (AMD EPYC).", "r²SCAN single point with density of states (15 atoms, 100 k-points, 800-point k-mesh for the density of states): 18 s on 16 vCPUs (AMD EPYC).", "r²SCAN+SOC single point with density of states (15 atoms, 100 k-points, 800-point k-mesh for the density of states): 45 s on 16 vCPUs (AMD EPYC).", "Together these used 68 vCPU-minutes."]}}